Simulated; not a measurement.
{"film": "amorphous In–Ga–Zn oxide (In:Ga:Zn = 2:1:2)", "defect": "an oxygen vacancy", "method": "Plane-wave PAW DFT in VASP 6.6.1, with the potentials In_d, Ga_d_GW, Zn, O and H, at 450 eV, in a periodic amorphous cell of about 72 metal atoms, made self-consistent at the one k-point (¼, ¼, ¼). Each run begins with a rough one in PBEsol, which in a charged cell gives a BRMIX warning, as it starts from neutral atoms. Every run is a single point at a structure that r²SCAN relaxed in our DFT code, in a cell that a learned potential had quenched. A defect's structure is a minimum from a search about one site. It needn't be the lowest there, nor its charge the stable one. The cell has one defect for about 100 O, and a uniform background cancels any charge. Its O are matched to the perfect film's by the least movement, which also names any vacant site, and a distance from the defect is from the nearest of that site and its H. r²SCAN and LAK are meta-GGAs, and HSE06 is a screened hybrid. A quadrupole coupling, as NMR sees it, is C_Q = eQV_zz/h, where V_zz is the largest principal value in size of the electric field gradient at the nucleus, with the atoms at rest and no spin. η is that tensor's asymmetry, from 0 to 1, and near 1 the sign of C_Q means little. Q is 2.85783 for ²H, −25.58 for ¹⁷O, 772 for ¹¹⁵In, 107 for ⁷¹Ga and 122 for ⁶⁷Zn, in mb (Pyykkö, Mol. Phys. 116, 1328, 2018), the last good to 8%. The cores are frozen, so their polarisation is left out. The atoms described are any H, any hydroxyl's O, the nearest metal to any H on metal and, where electrons are trapped, the nearby metal or pair of metals whose spheres gain most s electrons in r²SCAN. Beside an H, those must also match the metals that hold the electrons in our DFT code. If that leaves no O or no metal, the most changed one is added, which is that within 4 Å whose 1s level the defect moves most, up or down. In, Ga and Zn count as bonded to O within 2.65, 2.35 and 2.5 Å, and to H within 2.45, 2.2 and 2.25, and H to O within 1.3.", "film's_making": "The film is modelled by 7 cubic, periodic and stoichiometric cells of 161 atoms, with no surface and no hydrogen of their own. A learned potential cooled each from a melt, at 10 K/ps from 1,900 to 700 K, at no pressure. 1 more of this film's cells was dropped for beginning to crystallise. r²SCAN relaxed the cells to zero pressure, though a cube keeps a shear stress of about 1 GPa, and aged them: it put a vacancy (neutral, and +2) or a proton at each O, or a hydride beside each metal atom, relaxed, undid that and relaxed again, and kept any form that was over 0.04 eV lower with no O–O or metal–metal bond. A wider search can still find lower ones. A sputtered or ALD film isn't made so, and its structure may differ.", "known_errors": "Against PySCF's r²SCAN with all electrons in 11 small molecules, the gradients at In, Ga and Zn were on average 10 to 12% too small with the usual potentials, and 2 to 4% with semicore ones, which free the next s and p shells. With either they were about 4% too small at O, and 3% too large at H. In four cells of amorphous InGaZnO₄, semicore potentials raised In's by 10%, Ga's by 9% and Zn's by 4%. No value here is corrected for that. In five defects' cells with the usual potentials, a cutoff of 600 eV or four k-points moved an element's in r²SCAN by under 1% on average. No larger cell was tried, and no second code has repeated a film.", "lab_check": "Against seven measured couplings of Zn, Ga and O in crystalline oxides and hydroxides, r²SCAN's median miss was 20%, which misses our bar of 15%, LAK's 20% and HSE06's 18%. r²SCAN's were 20 to 26% too small at three Ga, 43% at the one Zn, and up to 17% too large at three O. With semicore potentials, which we tried afterwards, its median miss was 18%. We found none at In or H, or in a film.", "series": "Quadrupole couplings: oxygen vacancies in amorphous In–Ga–Zn oxide (In:Ga:Zn = 2:1:2)", "cell": {"name": "cell 5, site 114", "atoms_with_no_defect": "In28 Ga14 Zn28 O91", "side_Å": 12.76, "film's_density_g/cm³": 6.03}, "charge": "+2", "metals_about_the_vacant_site_in_the_perfect_film": "In2GaZn", "atoms_within_4_Å_of_the_defect_or_described_below,_by_their_numbers_in_this_cell,_xyz_in_Å": "the vacant site: 0.00 0.00 0.00; Ga 37: 0.83 1.41 -0.07; O 122: -1.09 1.17 -0.38; Zn 50: -1.17 -0.71 -1.34; O 114: 2.17 0.18 -0.61; O 100: -1.89 -1.29 0.59; In 17: -1.70 0.43 1.74; O 147: 1.28 1.58 1.68; In 19: 1.82 -1.98 -0.51; O 140: -0.17 -2.52 -1.08; O 86: -0.18 0.36 -2.86; O 70: 1.89 -1.85 1.55; O 143: -0.40 -0.36 3.18; O 111: 1.17 2.74 -1.27; In 4: 1.76 -0.17 2.77; O 146: -1.32 2.59 1.60; Ga 28: 1.14 1.73 -2.83; Zn 56: -1.20 -3.29 0.52; Ga 33: -2.09 2.85 -0.04; O 101: -2.92 -1.19 -2.09; O 72: 2.15 -1.73 -2.64", "about_this_form": ["A wider search in r²SCAN has since found a lower form at this site and charge.", "The film doesn't go back once this defect is undone, so its changes include a lasting rearrangement."], "nuclei": [{"nucleus": "¹⁷O of atom 122", "is": "the most changed O within 4 Å", "neighbours_(and_how_many_O_each_metal_has)": "Ga at 1.95 Å (4 O), Ga at 1.99 Å (4 O), Zn at 2.11 Å (5 O), In at 2.33 Å (5 O)", "from_the_defect_Å": 1.64, "in_the_perfect_film": "Ga at 1.82 Å (4 O), Ga at 1.87 Å (4 O), Zn at 2.01 Å (5 O)", "moved_from_there_Å": 1.54, "in_the_perfect_film_in_r²SCAN": {"C_Q_MHz": 5.56, "η": 0.26}, "C_Q_MHz": {"r²SCAN": -5.3, "LAK": -5.25, "HSE06": -5.35}, "η": {"r²SCAN": 0.55, "LAK": 0.54, "HSE06": 0.54}}, {"nucleus": "⁷¹Ga of atom 37", "is": "the most changed metal within 4 Å", "neighbours": "O at 1.82, 1.82, 1.90 and 1.95 Å; nearest metal Ga at 2.79 Å", "from_the_defect_Å": 1.64, "in_the_perfect_film": "O at 1.81, 1.82, 1.83 and 1.86 Å; nearest metal Ga at 2.88 Å", "moved_from_there_Å": 0.47, "in_the_perfect_film_in_r²SCAN": {"C_Q_MHz": -11.3, "η": 0.43}, "C_Q_MHz": {"r²SCAN": -19.7, "LAK": -19.7, "HSE06": -20.3}, "η": {"r²SCAN": 0.78, "LAK": 0.77, "HSE06": 0.76}}], "other_atoms_within_4_Å": {"columns": "the atom (and its neighbours), its distance from the defect in Å, C_Q in MHz in the perfect film in r²SCAN, the same here in r²SCAN, LAK and HSE06, and η here in r²SCAN", "rows": ["Zn 50 (5 O) 1.92 19.2 -6.3 -6.4 -6.4 0.75", "O 114 (In2GaZn) 2.26 -1.59 -3.46 -3.39 3.58 0.99", "O 100 (In2Zn2) 2.36 3.17 -3.07 -2.85 -3.29 0.73", "In 17 (5 O) 2.47 126 136 136 144 0.71", "O 147 (InGa2) 2.64 5.43 6.66 6.38 6.78 0.31", "In 19 (5 O, was 6 O) 2.73 -195 -177 -177 -188 0.61", "O 140 (In2Zn2) 2.75 -2.41 -2.60 -2.45 -2.78 0.74", "O 86 (In2GaZn) 2.88 -2.98 -3.15 -3.05 -3.21 0.35", "O 70 (In2Zn) 3.06 4.88 5.19 4.81 5.49 0.74", "O 143 (In3Zn) 3.22 -2.58 -2.24 -2.00 -2.46 0.42", "O 111 (InGa2) 3.24 5.31 6.01 5.61 6.23 0.41", "In 4 (5 O) 3.28 110 106 106 112 0.72", "O 146 (InGa2) 3.32 5.51 5.62 5.39 5.76 0.22", "Ga 28 (4 O) 3.51 23.3 -8.8 -8.8 -9.2 0.70", "Zn 56 (5 O) 3.54 -6.1 -8.5 -8.7 -8.9 0.48", "Ga 33 (4 O) 3.54 15.8 -22.5 -22.5 -23.5 0.77", "O 101 (InZn3) 3.78 1.70 1.91 1.89 1.93 0.71", "O 72 (In2Zn2) 3.82 -3.03 -3.44 -3.26 -3.65 0.18"]}, "run_times": ["r²SCAN ground state, with core levels and field gradients, in VASP, 2 runs (160 to 161 atoms): 564 to 615 s each on 16 vCPUs (AMD EPYC, Intel Xeon).", "LAK ground state, with core levels and field gradients, in VASP (160 atoms): 862 s on 16 vCPUs (AMD EPYC).", "HSE06 ground state, with core levels and field gradients, in VASP (160 atoms): 3,553 s on 16 vCPUs (AMD EPYC)."]}